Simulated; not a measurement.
{"formula": "Ca9In4N", "space_group": "I4/m", "property": "plasma frequency and Fermi velocity", "method": {"name": "r²SCAN", "program": "The DFT code and BoltzTraP2 26.3.1", "known_error": "In our tests on 28 metals, its plasma frequencies missed the measured ones by 13% in the median and were mostly too high, most of all in the magnets Fe and FeSn, at 1.7 and 2.6 times the measured."}, "notes": ["BoltzTraP2 interpolated the bands from 527 irreducible k-points. The sums over the Fermi surface are at 300 K, without spin–orbit coupling. The plasma frequency is Drude's, unscreened. All electrons are taken to have one mean free path λ, which isn't calculated. Correlations that make electrons heavier are left out."], "structure": {"cell": {"a": 12.57, "c": 5.266}, "sites": [["Ca", "2a", 0, 0, 0], ["Ca", "8h", 0.1054, 0.3673, 0], ["Ca", "8h", 0.3319, 0.5824, 0], ["In", "8h", 0.1221, 0.758, 0], ["N", "2b", 0, 0, 0.5]], "relaxed_in": "r²SCAN", "starting_structure": "a calculated one, made by putting other elements into a structure from the Materials Project or the Crystallography Open Database and relaxing it with the learned potential PET-OMat"}, "values": {"plasma_frequency_eV": 2.18, "rms_fermi_velocity_1e5_m_per_s": 2.59, "resistivity_times_mean_free_path_1e-16_ohm_m2": 28.9, "lowest_plasma_frequency_eV": 2.07, "highest_plasma_frequency_eV": 2.4, "resistivity_times_mean_free_path_along_best_axis_1e-16_ohm_m2": 26.8, "resistivity_times_mean_free_path_along_worst_axis_1e-16_ohm_m2": 30.1}, "ground_state": {"method": "r²SCAN", "program": "dft", "energy_above_hull_meV_per_atom": 44, "magnetic_order": "none"}, "notes_on_the_results": {"notes": ["The plasma frequency is 2.07 eV in the ab plane and 2.40 along c, with a root mean square of 2.18. On their own k-mesh, these sums have 0.81 states per eV and atom at the Fermi level.", "The resistivity times λ is 30.1 × 10⁻¹⁶ Ω m² in the ab plane and 26.8 along c, with a harmonic mean of 28.9."]}, "run_times": {"this_property": ["r²SCAN single point with band energies, 7 runs (14 atoms, 160 k-points): from 11 s (bands at 31 k-points) to 36 s (bands at 320 k-points) on 16 vCPUs (AMD EPYC), summing to 2.9 min.", "BoltzTraP2, band interpolation and Boltzmann transport, 4 runs (14 atoms, 6 bands): from 3 s (31 irreducible k-points) to 4 s (527 irreducible k-points) on 4 vCPUs (AMD EPYC), summing to 14 s.", "Together these used 48 vCPU-minutes."]}}